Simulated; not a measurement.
{"formula": "Ti6Sn2As", "space_group": "P-62m", "property": "Bader charges", "method": {"name": "r²SCAN, with Bader's analysis of the density", "program": "our DFT code", "known_error": "In our tests on over 100 crystals, our DFT code's and VASP's mean charges of an element differed by 0.01 e in the median, and by about 0.3 e at most, in perchlorates, where our DFT code's match a calculation with all the electrons."}, "notes": ["Sites are numbered by element in the order of the structure's list, and are given only where an element's atoms differ by 0.05 e or more.", "A Bader charge is not an oxidation state: in a salt it's usually smaller, and in an alloy it also counts how the atoms share the space.", "Our own script averages the atoms' charges, and gives any maximum of the density on a bond between two like atoms of a non-metal or metalloid to those atoms.", "Electrons between the atoms, as in an electride, count as an atom's unless the density has a maximum there.", "The values leave out spin–orbit coupling."], "structure": {"cell": {"a": 7.179, "c": 3.612}, "sites": [["Ti", "3f", 0.2452, 0, 0], ["Ti", "3g", 0.616, 0, 0.5], ["Sn", "2c", "1/3", "2/3", 0], ["As", "1b", 0, 0, 0.5]], "relaxed_in": "r²SCAN", "starting_structure": "a calculated one from the Open Quantum Materials Database"}, "values": {"mean_charges_e": {"Ti": 0.98, "Sn": -1.8, "As": -2.26}, "charges_of_unlike_sites_e": {"Ti1": 0.95, "Ti2": 1.0}, "mean_basin_volumes_Å3": {"Ti": 13.1, "Sn": 29.4, "As": 23.8}}, "ground_state": {"method": "r²SCAN", "program": "our DFT code", "energy_above_hull_meV_per_atom": 0, "magnetic_order": "none"}, "run_times": {"this_property": ["Our DFT code, r²SCAN single point with Bader charges (9 atoms, 686 k-points): 42 s on 4 vCPUs (AMD EPYC)."]}}